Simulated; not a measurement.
{"formula": "C13H19NO7", "space_group": "P2_1", "property": "Bader charges", "method": {"name": "r²SCAN+rVV10, with Bader's analysis of the density", "program": "our DFT code", "known_error": "In our tests on over 100 crystals, our DFT code's and VASP's mean charges of an element differed by 0.01 e in the median, and by about 0.3 e at most, in perchlorates, where our DFT code's match a calculation with all the electrons."}, "notes": ["Sites are numbered by element in the order of the structure's list, and are given only where an element's atoms differ by 0.05 e or more.", "A Bader charge is not an oxidation state: in a salt it's usually smaller, and in an alloy it also counts how the atoms share the space.", "Our own script averages the atoms' charges, and gives any maximum of the density on a bond between two like atoms of a non-metal or metalloid to those atoms.", "The remaining notes are on the crystal's structure and ground state.", "In a crystal of molecules, the gap in r²SCAN+rVV10 was typically 35 to 45% narrower than by G₀W₀ in our tests."], "values": {"mean_charges_e": {"C": 0.48, "H": 0.18, "O": -1.18, "N": -1.33}, "charges_of_unlike_sites_e": {"C1": 0.52, "C2": 0.0, "C3": 0.49, "C4": 0.5, "C5": 0.92, "C6": 1.03, "C7": 0.43, "C8": 0.46, "C9": 0.55, "C10": -0.02, "C11": 0.53, "C12": 0.53, "C13": 0.29, "H1": 0.09, "H2": 0.02, "H3": 0.02, "H4": 0.07, "H5": 0.04, "H6": 0.11, "H7": 0.09, "H8": 0.61, "H9": 0.02, "H10": 0.05, "H11": 0.06, "H12": 0.05, "H13": 0.03, "H14": 0.64, "H15": 0.62, "H16": 0.62, "H17": 0.09, "H18": 0.07, "H19": 0.08, "O1": -1.13, "O2": -1.17, "O3": -1.15, "O4": -1.24, "O5": -1.19, "O6": -1.21, "O7": -1.19}, "mean_basin_volumes_Å3": {"C": 7.8, "H": 5.3, "O": 15.2, "N": 11.7}}, "structure": {"cell": {"a": 8.133, "b": 7.771, "c": 10.997, "beta": 107.56}, "sites": [["C", "2a", 0.005, 0, 0.058], ["C", "2a", 0.0259, 0.9239, 0.8516], ["C", "2a", 0.0728, 0.2535, 0.5046], ["C", "2a", 0.0633, 0.7482, 0.4281], ["C", "2a", 0.116, 0.9583, 0.9821], ["C", "2a", 0.1385, 0.8956, 0.2642], ["C", "2a", 0.1497, 0.4296, 0.1921], ["C", "2a", 0.1719, 0.5066, 0.9893], ["C", "2a", 0.2436, 0.7692, 0.5216], ["C", "2a", 0.2852, 0.5498, 0.9097], ["C", "2a", 0.3203, 0.9283, 0.3495], ["C", "2a", 0.374, 0.7853, 0.4484], ["C", "2a", 0.4353, 0.4862, 0.1724], ["H", "2a", 0.0517, 0.1488, 0.4357], ["H", "2a", 0.0634, 0.3772, 0.455], ["H", "2a", 0.0565, 0.6252, 0.3774], ["H", "2a", 0.0981, 0.8875, 0.7874], ["H", "2a", 0.1314, 0.7778, 0.2071], ["H", "2a", 0.2222, 0.399, 0.2895], ["H", "2a", 0.2082, 0.574, 0.8119], ["H", "2a", 0.264, 0.3331, 0.6473], ["H", "2a", 0.2475, 0.889, 0.5762], ["H", "2a", 0.3191, 0.0505, 0.3993], ["H", "2a", 0.3621, 0.664, 0.9475], ["H", "2a", 0.3753, 0.4451, 0.9105], ["H", "2a", 0.3787, 0.6624, 0.3997], ["H", "2a", 0.3722, 0.9572, 0.1851], ["H", "2a", 0.3776, 0.2928, 0.5081], ["H", "2a", 0.3964, 0.6032, 0.6422], ["H", "2a", 0.4694, 0.433, 0.2682], ["H", "2a", 0.4732, 0.6215, 0.1775], ["H", "2a", 0.5019, 0.4167, 0.1153], ["O", "2a", 0.0235, 0.8848, 0.3376], ["O", "2a", 0.0846, 0.0385, 0.1838], ["O", "2a", 0.2415, 0.2332, 0.5919], ["O", "2a", 0.2781, 0.9505, 0.0294], ["O", "2a", 0.2733, 0.6244, 0.6031], ["O", "2a", 0.4379, 0.9395, 0.2773], ["O", "2a", 0.4624, 0.3193, 0.4631], ["N", "2a", 0.2477, 0.4714, 0.1161]], "relaxed_in": "r²SCAN+rVV10", "starting_structure": "a measured one from the Crystallography Open Database"}, "ground_state": {"method": "r²SCAN+rVV10", "program": "our DFT code", "energy_above_hull_meV_per_atom": 214, "magnetic_order": "none"}, "notes_on_the_results": {"notes": ["The basins leave out 4% of the cell, where the density is under 0.001 electrons per bohr³.", "The remaining notes are on the crystal's structure and ground state.", "Its volume ends 6% smaller than in the measured structure from which it began. The calculation leaves out thermal and zero-point expansion."]}, "run_times": {"this_property": ["Our DFT code, r²SCAN+rVV10 single point with Bader charges (80 atoms, 60 k-points): 77 s on 16 vCPUs (Intel Xeon)."]}}